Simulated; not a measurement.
{"formula": "Sr4N2Se", "space_group": "Cmcm", "property": "spin–orbit splittings at the band edges", "method": {"name": "r²SCAN with spin–orbit coupling", "program": "dft", "known_error": "In our tests on 11 semiconductors with no atom heavier than tellurium, r²SCAN's split-off energies were typically 5% under the measured ones (in Carrier and Wei, arXiv:cond-mat/0403409), while its gaps are usually too narrow, and its spin splittings have had only one test against measurement (Sakano et al., arXiv:1205.3005)."}, "notes": ["The bands, and so the gap, were made self-consistent with spin–orbit coupling, with no atom moved.", "The crystal has an inversion, which with time reversal keeps every level twofold, so no band's spins are split.", "Coordinates of k are in the reciprocal axes of the conventional cell."], "values": {"r²SCAN_gap_without_the_coupling_eV": 0.74, "r²SCAN_gap_with_the_coupling_eV": 0.74, "valence_top_at": "zone-boundary point k = (0, 1, 0)", "conduction_bottom_at": "Γ", "valence_spin_splitting_meV": 0, "valence_spin_splitting_coefficient_α_eV_Å": 0, "conduction_spin_splitting_meV": 0, "conduction_spin_splitting_coefficient_α_eV_Å": 0}, "structure": {"cell": {"a": 3.988, "b": 13.075, "c": 12.942}, "sites": [["Sr", "4a", 0, 0, 0], ["Sr", "4c", 0, 0.4362, 0.25], ["Sr", "8f", 0, 0.2651, 0.6028], ["N", "8f", 0, 0.3615, 0.0676], ["Se", "4c", 0, 0.1081, 0.25]], "relaxed_in": "r²SCAN", "starting_structure": "a calculated one from the Alexandria database"}, "ground_state": {"method": "r²SCAN", "program": "dft", "energy_above_hull_meV_per_atom": 29, "magnetic_order": "none"}, "notes_on_the_results": {"notes": ["Without the coupling, neither edge is a threefold level that lies clear of the other bands, so no split-off energy is given.", "The remaining notes are on the crystal's structure and ground state.", "At its size, the gap in r²SCAN is typically 20 to 40% too narrow, by our tests, and can be under half the real one."]}, "run_times": {"this_property": ["r²SCAN+SOC single point with band energies (14 atoms, 81 k-points, with a search for the band edges): 2.5 min on 16 vCPUs (AMD EPYC)."]}}